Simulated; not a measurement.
{"formula": "NbPt5", "space_group": "Cmmm", "property": "plasma frequency and Fermi velocity", "method": {"name": "r²SCAN", "program": "The DFT code and BoltzTraP2 26.3.1", "known_error": "In our tests on 28 metals, its plasma frequencies missed the measured ones by 13% in the median and were mostly too high, most of all in the magnets Fe and FeSn, at 1.7 and 2.6 times the measured."}, "notes": ["BoltzTraP2 interpolated the bands from 2412 irreducible k-points. The sums over the Fermi surface are at 300 K, without spin–orbit coupling. The plasma frequency is Drude's, unscreened. All electrons are taken to have one mean free path λ, which isn't calculated. Correlations that make electrons heavier are left out."], "structure": {"cell": {"a": 3.935, "b": 11.855, "c": 4.003}, "sites": [["Nb", "2a", 0, 0, 0], ["Pt", "2c", 0.5, 0, 0.5], ["Pt", "4i", 0, 0.3409, 0], ["Pt", "4j", 0, 0.1647, 0.5]], "relaxed_in": "r²SCAN", "starting_structure": "a calculated one from the Alexandria database"}, "values": {"plasma_frequency_eV": 4.41, "rms_fermi_velocity_1e5_m_per_s": 4.02, "resistivity_times_mean_free_path_1e-16_ohm_m2": 11.2, "lowest_plasma_frequency_eV": 3.57, "highest_plasma_frequency_eV": 4.86, "resistivity_times_mean_free_path_along_best_axis_1e-16_ohm_m2": 9.53, "resistivity_times_mean_free_path_along_worst_axis_1e-16_ohm_m2": 15.2}, "ground_state": {"method": "r²SCAN", "program": "dft", "energy_above_hull_meV_per_atom": 15, "magnetic_order": "none"}, "notes_on_the_results": {"notes": ["The plasma frequency is 4.86 eV along c, 4.71 along a and 3.57 along b, with a root mean square of 4.41.", "The resistivity times λ is 9.53 × 10⁻¹⁶ Ω m² along c, 10.2 along a and 15.2 along b, with a harmonic mean of 11.2."]}, "run_times": {"this_property": ["r²SCAN single point with band energies, 4 runs (6 atoms, 480 k-points): from 13 s (bands at 136 k-points) to 25 s (bands at 320 k-points) on 4 vCPUs (AMD EPYC), summing to 75 s.", "r²SCAN single point with band energies, 4 runs (6 atoms, 480 k-points): from 9 s (bands at 342 k-points) to 16 s (bands at 1,206 k-points) on 16 vCPUs, summing to 53 s.", "BoltzTraP2, band interpolation and Boltzmann transport, 4 runs (6 atoms, 6 bands): from 6 s (136 irreducible k-points) to 40 s (2,412 irreducible k-points) on 4 vCPUs (AMD EPYC), summing to 62 s.", "Together these used 23 vCPU-minutes."]}}